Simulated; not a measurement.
{"formula": "SrAg3Ga2", "space_group": "C2/m", "property": "relaxed structure and formation energy", "method": {"name": "r²SCAN", "program": "dft", "known_error": "On alloys and other crystals with few anions or none in our tests, it missed measured formation enthalpies by 0.05 eV per atom and volumes by 1.5% on average. Its competing phases and elements may have used any of our builds. Put on one zero, their energies agreed within 0.13 meV per atom in nine of ten, but about one magnetic run in fifty ended in another state."}, "notes": ["A learned potential took the relaxation's first steps, and DFT finished it. No distortion of lower symmetry was looked for, except any that an order of spins or orbitals brings, so the crystal may be unstable against one.", "The hull is built from a list of measured and predicted phases of these elements, in the same method. Most of those were relaxed by a learned potential and then loosely by DFT, which in a few left the potential's cell as it was.", "In our tests the cohesive energies of 22 transition metals missed by 0.4 eV per atom on average, and a compound carries its elements' errors in proportion.", "The states at the Fermi level are averaged over about 0.1 eV.", "A label such as Ag1 counts that element's sites, in the structure's order.", "The formation energy is relative to fcc Sr (ferromagnetic in r²SCAN, unlike the real metal; the moments lower that metal by about 8 meV per Sr atom), fcc Ag and α-Ga.", "Our list of phases has no other structure of this formula, so none was compared."], "values": {"formation_energy_eV_per_atom": -0.24, "energy_above_hull_meV_per_atom": 61, "cohesive_energy_eV_per_atom": 2.92, "band_gap_eV": 0.0, "states_at_fermi_level_per_eV_per_atom": 0.42, "unenhanced_sommerfeld_coefficient_mJ_per_K2_per_mol_of_atoms": 1.0, "density_g_per_cm3": 7.12, "volume_Å3_per_atom": 21.41, "magnetic_order": "none", "dimensions_of_bonding": 3, "is_polar": false, "nearest_neighbours_Å": {"Ga–Ga": 2.47, "Ag–Ga": 2.61, "Sr–Ga": 3.34}, "neighbours": {"Sr": "7 Ga at 3.34 to 3.45 Å and 8 Ag at 3.47 to 3.79 Å", "Ag1": "3 Ga (2 at 2.61 and 1 at 2.67 Å), 7 Ag at 2.84 to 3.14 Å and 2 Sr at 3.47 and 3.60 Å [1 more Ga at 3.58 Å]", "Ag2": "4 Ga (1 at 2.63, 1 at 2.64 and 2 at 2.83 Å), 5 Ag (1 at 2.81, 2 at 2.97 and 2 at 3.14 Å) and 3 Sr (2 at 3.50 and 1 at 3.63 Å) [distorted cuboctahedron]", "Ag3": "3 Ga (1 at 2.62 and 2 at 2.70 Å), 6 Ag at 2.81 to 3.13 Å and 3 Sr (2 at 3.58 and 1 at 3.79 Å) [1 more Ga at 3.62 Å]", "Ga1": "6 Ag at 2.63 to 2.83 Å and 3 Sr (2 at 3.34 and 1 at 3.44 Å)", "Ga2": "1 Ga at 2.47 Å, 4 Ag (2 at 2.61, 1 at 2.62 and 1 at 2.64 Å) and 4 Sr (2 at 3.41 and 2 at 3.45 Å)"}, "lowest_mixture_of_other_formulas": [{"formula": "SrGa2", "space_group": "P6/mmm", "share_of_atoms": 0.5, "formation_energy_eV_per_atom": -0.602, "structure_is_from": "the Materials Project"}, {"formula": "Ag", "share_of_atoms": 0.5}], "energy_above_that_mixture_meV_per_atom": 61}, "structure": {"cell": {"a": 16.536, "b": 4.379, "c": 7.873, "beta": 115.69}, "sites": [["Sr", "4i", 0.1524, 0, 0.0707], ["Ag", "4i", 0.0343, 0, 0.3628], ["Ag", "4i", 0.3175, 0, 0.5599], ["Ag", "4i", 0.4062, 0, 0.3255], ["Ga", "4i", 0.1893, 0, 0.6735], ["Ga", "4i", 0.4826, 0, 0.8308]], "relaxed_in": "r²SCAN", "before_relaxation": {"source": "a calculated one from the Alexandria database", "space_group": "C2/m", "cell": {"a": 16.803, "b": 4.426, "c": 7.912, "beta": 116.17}, "sites": [["Sr", "4i", 0.1513, 0, 0.07], ["Ag", "4i", 0.0358, 0, 0.3651], ["Ag", "4i", 0.3165, 0, 0.5584], ["Ag", "4i", 0.4055, 0, 0.3232], ["Ga", "4i", 0.1922, 0, 0.6817], ["Ga", "4i", 0.482, 0, 0.8291]]}}, "notes_on_the_results": {"notes": ["No lower state came from starting with parallel or opposed spins."]}, "run_times": {"relaxation_and_ground_state": ["The learned potential PET-MAD, first guess at the structure, which DFT may not use (12 atoms): 17 s on 4 vCPUs (AMD EPYC).", "r²SCAN single point, 3 runs (12 atoms): from 27 s (135 k-points, light settings) to 42 s (48 k-points, spin-polarised) on 4 vCPUs (Intel Xeon), summing to 97 s.", "r²SCAN single point, 9 runs: from 10 s (12 atoms, 135 k-points, spin-polarised, light settings) to 58 s (24 atoms, 64 k-points, spin-polarised, light settings) on 16 vCPUs (Intel Xeon), summing to 3.9 min.", "r²SCAN relaxation, 2 runs (12 atoms): 29 s (160 k-points, 5 steps) and 51 s (384 k-points, 6 steps) on 16 vCPUs (Intel Xeon).", "r²SCAN single point with band energies (12 atoms, 200 k-points, bands at 282 k-points): 57 s on 16 vCPUs (Intel Xeon).", "Together these used 1.8 vCPU-hours."]}}